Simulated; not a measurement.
{"formula": "CaRhTeO6", "space_group": "P312", "property": "a calculation that gave no result", "of": {"calculation": "magnetocrystalline anisotropy", "settings": {"functional": "r2SCAN", "self-consistent": false}}, "method": {"name": "magnetocrystalline anisotropy, for the crystal as relaxed in r²SCAN", "program": "dft"}, "notes": ["The remaining notes are on the crystal's structure and ground state.", "The magnetic orders were compared without spin–orbit coupling, which is strong on Rh, and can change which is lowest.", "r²SCAN can choose the wrong magnetic order, or give one to a crystal that really has none."], "caution": "The crystal's structure or ground state is in some doubt; see the notes after the results.", "structure": {"cell": {"a": 5.178, "c": 5.021}, "sites": [["Ca", "1a", 0, 0, 0], ["Rh", "1d", "1/3", "2/3", 0.5], ["Te", "1f", "2/3", "1/3", 0.5], ["O", "6l", 0.3694, 0.0073, 0.7133]], "relaxed_in": "r²SCAN", "starting_structure": "a calculated one, made by putting other elements into a structure from the Materials Project or the Crystallography Open Database and relaxing it with the learned potential PET-OMat"}, "ground_state": {"method": "r²SCAN", "program": "dft", "energy_above_hull_meV_per_atom": 15, "magnetic_order": "ferromagnetic", "kind_of_order_is_decided_in_this_method": false}, "notes_on_the_results": {"notes": ["The anisotropy is not settled, since second variation couldn't be solved, and self-consistent runs alone aren't made for an order of so low a symmetry. The finest k-mesh has 126 points, with a smearing of 0.05 eV.", "The remaining notes are on the crystal's structure and ground state.", "The magnetic order is undecided, since the lowest states are too close to rank with confidence.", "A distortion to a lower symmetry strains the crystal by up to 1.2% and shifts atoms by up to 0.05 Å, which is averaged out in the structure that is given.", "Without a U, the gap in r²SCAN of a compound with moments on an open d shell can be several times too narrow."]}, "run_times": {"this_calculation": ["r²SCAN single point with force-theorem magnetic anisotropy, stopped by an error (9 atoms, 126 k-points, spin-polarised): 33 s on 16 vCPUs (AMD EPYC).", "r²SCAN single point (9 atoms, 126 k-points, spin-polarised): 56 s on 4 vCPUs (AMD EPYC).", "pymatgen, Ewald sums of magnetic dipoles: 1 s on 4 vCPUs (AMD EPYC).", "Together these used 13 vCPU-minutes."]}}